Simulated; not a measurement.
{"formula": "Ag3Au6In", "space_group": "P2_1/m", "property": "Bader charges", "method": {"name": "r²SCAN, with Bader's analysis of the density", "program": "our DFT code", "known_error": "In our tests on over 100 crystals, our DFT code's and VASP's mean charges of an element differed by 0.01 e in the median, and by about 0.3 e at most, in perchlorates, where our DFT code's match a calculation with all the electrons."}, "notes": ["Sites are numbered by element in the order of the structure's list, and are given only where an element's atoms differ by 0.05 e or more.", "A Bader charge is not an oxidation state: in a salt it's usually smaller, and in an alloy it also counts how the atoms share the space.", "Our own script averages the atoms' charges, and gives any maximum of the density on a bond between two like atoms of a non-metal or metalloid to those atoms.", "Electrons between the atoms, as in an electride, count as an atom's unless the density has a maximum there.", "The values leave out spin–orbit coupling."], "values": {"mean_charges_e": {"Ag": 0.23, "Au": -0.25, "In": 0.84}, "charges_of_unlike_sites_e": {"Au1": -0.22, "Au2": -0.36, "Au3": -0.2, "Au4": -0.22, "Au5": -0.33, "Au6": -0.18}, "mean_basin_volumes_Å3": {"Ag": 15.9, "Au": 19.2, "In": 15.8}}, "structure": {"cell": {"a": 9.296, "b": 4.145, "c": 9.274, "beta": 91.12}, "sites": [["Ag", "2e", 0.0517, 0.25, 0.3993], ["Ag", "2e", 0.2488, 0.25, 0.0075], ["Ag", "2e", 0.8455, 0.25, 0.7982], ["Au", "2e", 0.138, 0.25, 0.7052], ["Au", "2e", 0.3553, 0.25, 0.3083], ["Au", "2e", 0.5506, 0.25, 0.9015], ["Au", "2e", 0.6598, 0.25, 0.1908], ["Au", "2e", 0.7541, 0.25, 0.4981], ["Au", "2e", 0.9537, 0.25, 0.0965], ["In", "2e", 0.4358, 0.25, 0.616]], "relaxed_in": "r²SCAN", "starting_structure": "a calculated one from the Alexandria database"}, "ground_state": {"method": "r²SCAN", "program": "our DFT code", "energy_above_hull_meV_per_atom": 23, "magnetic_order": "none"}, "run_times": {"this_property": ["Our DFT code, r²SCAN single point with Bader charges (20 atoms, 252 k-points): 49 s on 16 vCPUs (Intel Xeon)."]}}